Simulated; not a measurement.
{"formula": "RuZnP", "space_group": "Pnma", "property": "relaxed structure and formation energy", "method": {"name": "r²SCAN", "program": "dft", "known_error": "On compounds other than oxides and halides in our tests, it missed measured formation enthalpies by 0.06 eV per atom and volumes by 1.6% on average. Its competing phases and elements may have used any of our builds. Put on one zero, their energies agreed within 0.13 meV per atom in nine of ten, but about one magnetic run in fifty ended in another state."}, "notes": ["A learned potential took the relaxation's first steps, and DFT finished it. No distortion of lower symmetry was looked for, except any that an order of spins or orbitals brings, so the crystal may be unstable against one.", "The hull is built from a list of measured and predicted phases of these elements, in the same method. Most of those were relaxed by a learned potential and then loosely by DFT, which in a few left the potential's cell as it was.", "In our tests the cohesive energies of 22 transition metals missed by 0.4 eV per atom on average, and a compound carries its elements' errors in proportion.", "The states at the Fermi level are averaged over about 0.1 eV.", "The formation energy is relative to hcp Ru, hcp Zn and black P (measured enthalpies usually start from red P or else from white P, which lies higher).", "Our list of phases has no other structure of this formula, so none was compared."], "values": {"formation_energy_eV_per_atom": -0.402, "energy_above_hull_meV_per_atom": 57, "cohesive_energy_eV_per_atom": 4.12, "band_gap_eV": 0.0, "states_at_fermi_level_per_eV_per_atom": 0.31, "unenhanced_sommerfeld_coefficient_mJ_per_K2_per_mol_of_atoms": 0.73, "density_g_per_cm3": 7.8, "volume_Å3_per_atom": 14.01, "magnetic_order": "none", "dimensions_of_bonding": 3, "is_polar": false, "nearest_neighbours_Å": {"Ru–P": 2.3, "Zn–P": 2.57}, "neighbours": {"Ru": "4 P (2 at 2.30, 1 at 2.38 and 1 at 2.41 Å), 4 Zn (1 at 2.65, 2 at 2.76 and 1 at 2.77 Å) and 2 Ru at 2.86 Å", "Zn": "5 P (1 at 2.57, 2 at 2.58 and 2 at 3.04 Å), 4 Ru (1 at 2.65, 2 at 2.76 and 1 at 2.77 Å) and 2 Zn at 2.67 Å [1 more P at 3.50 Å]", "P": "4 Ru (2 at 2.30, 1 at 2.38 and 1 at 2.41 Å) and 5 Zn (1 at 2.57, 2 at 2.58 and 2 at 3.04 Å)"}, "lowest_mixture_of_other_formulas": [{"formula": "RuP", "space_group": "Pnma", "share_of_atoms": 0.444, "formation_energy_eV_per_atom": -0.631, "structure_is_from": "the Materials Project"}, {"formula": "RuZn6", "space_group": "Fm-3m", "share_of_atoms": 0.389, "formation_energy_eV_per_atom": -0.162, "structure_is_from": "OQMD"}, {"formula": "RuP2", "space_group": "Pnnm", "share_of_atoms": 0.167, "formation_energy_eV_per_atom": -0.69, "structure_is_from": "the Materials Project"}], "energy_above_that_mixture_meV_per_atom": 57}, "structure": {"cell": {"a": 6.347, "b": 3.9, "c": 6.792}, "sites": [["Ru", "4c", 0.1636, 0.25, 0.0195], ["Zn", "4c", 0.0504, 0.25, 0.6262], ["P", "4c", 0.315, 0.25, 0.3404]], "relaxed_in": "r²SCAN", "before_relaxation": {"source": "a calculated one from the Alexandria database", "space_group": "Pnma", "cell": {"a": 6.393, "b": 3.935, "c": 6.834}, "sites": [["Ru", "4c", 0.1625, 0.25, 0.0213], ["Zn", "4c", 0.0467, 0.25, 0.6295], ["P", "4c", 0.3132, 0.25, 0.3414]]}}, "notes_on_the_results": {"notes": ["Through its 4 P, Ru shares edges with 2 Ru and 6 Zn, and corners with 8 Ru (Ru–P–Ru 116 to 137°) and 8 Zn. Through its 5 P, Zn shares edges with 6 Ru and 6 Zn, and corners with 8 Ru and 8 Zn (Zn–P–Zn 130 to 141°).", "No lower state came from starting with parallel spins."]}, "run_times": {"relaxation_and_ground_state": ["The learned potential PET-MAD, first guess at the structure, which DFT may not use (12 atoms): 11 s on 4 vCPUs (AMD EPYC).", "r²SCAN single point, 5 runs (12 atoms): from 11 s (180 k-points, light settings) to 24 s (540 k-points) on 4 vCPUs (AMD EPYC), summing to 82 s.", "r²SCAN relaxation (12 atoms, 224 k-points, 7 steps): 13 s on 16 vCPUs (AMD EPYC).", "r²SCAN single point with band energies (12 atoms, 240 k-points, bands at 238 k-points): 9 s on 16 vCPUs (AMD EPYC).", "Together these used 12 vCPU-minutes."]}}